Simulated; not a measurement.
{"molecule": "Mo(NH2)3", "what": "How triamidomolybdenum ionises, takes up an electron and breaks into ions, in the gas", "formula": "H6MoN3", "ligands": {"NH2": "amido"}, "about": "Each species is calculated as one molecule in vacuum, in its lowest form found. Molecules are chosen to fill series, and some have never been made.", "series": ["The ions of M(NH2)3, in the gas", "The ions of MoX3, in the gas", "The ions of MoCp₃₋ₙ(NH2)ₙ, in the gas", "The ions of MoF₃₋ₙ(NH2)ₙ, in the gas", "The ions of MoCl₃₋ₙ(NH2)ₙ, in the gas", "The ions of Mo(NH2)ₙ, in the gas", "Ions by the loss of NH2 from M(NH2)3, in the gas", "Ions by the loss of X from MoX3, in the gas", "Ions by the loss of NH2 from MoCp₃₋ₙ(NH2)ₙ, in the gas", "Ions by the loss of NH2 from Mo(NH2)ₙ, in the gas"], "method": {"program": "PySCF 2.15.1, with density fitting. Our own code converges most of its orbitals, by direct minimisation, moves the atoms, and does some of its sums in a faster order.", "structures": "Relaxed in ωB97X-D3(BJ) and def2-TZVP (def2-SVP on C and H past 12 atoms), with core potentials beyond Kr, and with diffuse s and p functions for an anion. Differences of its forces gave the harmonic vibrations. Hirshfeld's charges and spins rest on spherical, spin-restricted Hartree–Fock atoms in their ground configurations, with fractional fillings.", "search": "A neutral's shapes, conformers and spins were searched with the learned potential OrbMol-v2, and then with DFT. Each ion was relaxed in its likely spins, first in def2-SVP, from the neutral's structure, from forms that the potential proposed and, with up to 8 atoms, from stretched and bent ones. It's the lowest form that any start reached, even if its bonds changed. Other isomers weren't searched for, and may lie lower.", "energies": "Differences of single points on those structures, with all electrons and scalar relativity (X2C), in x2c-TZVPPall with diffuse s, p and d functions (on H, x2c-TZVPall with a diffuse s). Each electronic state is the lowest found in ωB97X-D3(BJ), and the other methods start from it. Open shells are unrestricted, and so is a singlet where that was found to lower it. The main method is ωB97M-V, whose VV10 term is added after convergence, and B2GP-PLYP is a double hybrid. Each species has the spin that is lowest in ωB97M-V, unless all three other functionals put another lower. PBE0, and r²SCAN more so, tend to spread a hole or an extra electron too widely, which makes such ions too stable. An anion counts only if it holds its electron, in ωB97M-V and at its own structure, since the energy of one that doesn't depends on the basis.", "CCSD(T)": "On BHandHLYP's determinant of the same state, in x2c-QZVPPall with diffuse s to f functions (on H, x2c-TZVPPall with diffuse s and p). The empty orbitals are cut to the natural ones with fillings over about 10⁻⁴, and MP2 adds the rest. The valence is correlated, with the outer core of groups 1 to 12 and the filled d shell of groups 13 and 14. It isn't extrapolated to a complete basis.", "shared_terms": "Every method's value includes the same spin–orbit shift, from two-component X2C with Boettger's screening, in a split-valence basis, with 30% exact and 70% non-collinear Slater exchange, whose spin part is scaled where a transition metal's spin would otherwise change. In tests that scaling itself lowered a state by up to 0.14 eV (2% of an ionisation energy), and which states had it isn't recorded. The shift can also miss much of a degenerate level's lowering, which matters most in small radicals of heavy metals. Adiabatic values and thresholds are for 0 K, with the same unscaled zero-point energies. Vertical ones have none. An affinity is positive where the anion lies below the neutral.", "neutrals_whose_search_was_refined_in_PBE0-D3(BJ)_in_dft": ["Mo(NH2)3", "NH2"]}, "checks_against_measurements": ["On 24 measured vertical ionisation energies of transition metals' compounds (d⁰ and d¹⁰ halides and oxides, metallocenes and two carbonyls), ωB97M-V is off by a mean of 0.22 eV (2.3%), which passes the limit of 5% that was set beforehand, as do its trends. It had no case like this one, so this counts as unchecked.", "On 23 measured adiabatic ionisation energies of transition metals' compounds (small oxides, carbonyls, Cp compounds and three monofluorides), ωB97M-V is off by a mean of 0.22 eV (2.9%), which passes the limit of 5% that was set beforehand, as do its trends. It had no case like this one, so this counts as unchecked.", "On 36 measured adiabatic electron affinities of transition metals' compounds (mostly oxides and carbonyls, with only two halides), ωB97M-V is off by a mean of 0.20 eV (9.8%), which passes the limit of 12% that was set beforehand, as do its trends. It had no case like this one, so this counts as unchecked.", "On 14 measured vertical detachment energies (two thirds of them of metal halides' closed-shell anions), ωB97M-V is off by a mean of 0.13 eV (2.7%), but that is too few to judge. It gave no value for 1 more. Its mean signed error is -2.0%, and its largest is 0.22 eV. Its differences between related molecules are 17% off, and 5 of the 5 that are clearly not zero have the right sign. The other methods' mean errors are PBE0-D3(BJ) 11.1% on 14, r²SCAN-D4 15.0% on 14, B2GP-PLYP-D3(BJ) 5.4% on 14, CCSD(T) 1.2% on 14.", "On 16 measured thresholds of dissociative ionisation (of halomethanes, three hydrides and three carbonyls), ωB97M-V is off by a mean of 0.25 eV (2.1%), which passes the limit of 3% that was set beforehand, as do its trends. It had no case like this one, so this counts as unchecked.", "Vertical affinities and the other thresholds have no check of their own."], "check_of_the_search": "120 of these molecules, of up to 25 atoms, were drawn at random and calculated again from other starts, with twice the search. Of 63 main-group ones, 59 kept their ionisation energies and adiabatic affinity within 0.05 eV (about 0.5% of an ionisation energy), and in 1 a value changed by over 0.2 eV or only one search found the ion. Of 57 with a transition metal, 54 kept their ionisation energies and adiabatic affinity within 0.05 eV (about 0.5% of an ionisation energy), and in none a value changed by over 0.2 eV or only one search found the ion.", "check_in_a_second_code": "Psi4 1.11 repeated ωB97M-V's single points for 56 small molecules drawn at random, from its own first guess and with no search for the electronic state. Of 99 adiabatic ionisation energies and affinities, 88 agree within 0.02 eV (about 0.2% of an ionisation energy, or 1% of an affinity), and 9 differ by over 0.1 eV. In 8 of those Psi4's total energies are the higher, as they would be if it stopped in a higher state. The median difference is 0.3 meV. ", "doubts": ["Some of these results are doubtful; see the notes after them."], "ionisation": {"vertical_ionisation_energy": {"eV": {"ωB97M-V": 8.08, "PBE0-D3(BJ)": 8.07, "r²SCAN-D4": 7.98, "B2GP-PLYP-D3(BJ)": 8.05, "CCSD(T)": 8.17}, "agreement": "They agree on its sign, and span 0.19 eV (2% of ωB97M-V's).", "of_which_eV": {"spin–orbit": 0.0}}, "adiabatic_ionisation_energy": {"eV": {"ωB97M-V": 6.74, "PBE0-D3(BJ)": 6.67, "r²SCAN-D4": 6.5, "B2GP-PLYP-D3(BJ)": 6.61, "CCSD(T)": 6.73}, "agreement": "They agree on its sign, and span 0.24 eV (4% of ωB97M-V's).", "of_which_eV": {"zero-point": 0.06, "spin–orbit": 0.0}}, "the_ion's_relaxation_from_the_neutral's_structure_in_ωB97M-V_eV": -1.39, "the_orbital_that_is_emptied_in_ωB97M-V": {"percent_on": {"Mo 4d": 70, "Mo 5s": 21, "N 2p": 6}, "rms_radius_Å": 1.4, "without_that_electron_it_is_a": "triplet"}}, "attachment": {"vertical_electron_affinity": {"eV": {"ωB97M-V": 0.2, "PBE0-D3(BJ)": 0.14, "r²SCAN-D4": 0.19, "B2GP-PLYP-D3(BJ)": 0.08, "CCSD(T)": 0.31}, "agreement": "They agree on its sign, and span 0.23 eV (115% of ωB97M-V's).", "of_which_eV": {"spin–orbit": 0.0}}, "adiabatic_electron_affinity": {"eV": {"ωB97M-V": 0.27, "PBE0-D3(BJ)": 0.19, "r²SCAN-D4": 0.25, "B2GP-PLYP-D3(BJ)": 0.15, "CCSD(T)": 0.38}, "agreement": "They agree on its sign, and span 0.23 eV (85% of ωB97M-V's).", "of_which_eV": {"zero-point": 0.06, "spin–orbit": 0.0}}, "anion's_vertical_detachment_energy": {"eV": {"ωB97M-V": 0.23, "PBE0-D3(BJ)": 0.16, "r²SCAN-D4": 0.21, "B2GP-PLYP-D3(BJ)": 0.12, "CCSD(T)": 0.34}, "agreement": "They agree on its sign, and span 0.22 eV (96% of ωB97M-V's).", "of_which_eV": {"spin–orbit": 0.0}}, "the_ion's_relaxation_from_the_neutral's_structure_in_ωB97M-V_eV": -0.02, "the_extra_electron's_orbital_in_the_relaxed_anion_in_ωB97M-V": {"percent_on": {"Mo 5s": 45, "Mo 4d": 45, "beyond the free atoms' filled and partly filled shells": 7}, "rms_radius_Å": 2.7, "without_that_electron_it_is_a": "quartet"}}, "breaking": {"a_threshold_is": "The least energy that an electron has to bring, for two parts at rest in their lowest forms. An ion can appear later than that, since no barrier or rate of breaking is calculated, and attachment happens only at the molecule's resonances, which aren't calculated either. A negative threshold means that the step gives out energy. To break a bond into neutrals or an ion pair, an electron usually has to excite the molecule first, which can take several eV more than the energy given. Only the breaks that are listed were calculated, and another, such as one within a ligand or the loss of H2 or HX, may need less.", "breaks": [{"parts": [{"species": "Mo(NH2)2", "name": "diamidomolybdenum", "spins": {"Mo(NH2)2": "quintet", "Mo(NH2)2⁺": "quartet", "Mo(NH2)2⁻": "quartet"}, "in_ωB97M-V_eV": {"adiabatic ionisation energy": 6.84, "adiabatic electron affinity": 0.54}}, {"species": "NH2", "name": "amino radical", "spins": {"NH2": "doublet", "NH2⁺": "triplet", "NH2⁻": "singlet"}, "in_ωB97M-V_eV": {"adiabatic ionisation energy": 11.11, "adiabatic electron affinity": 0.67}}], "thresholds": [{"bond dissociation energy at 0 K": "Mo(NH2)3 → Mo(NH2)2 + NH2", "eV": {"ωB97M-V": 3.61, "PBE0-D3(BJ)": 3.52, "r²SCAN-D4": 3.45, "B2GP-PLYP-D3(BJ)": 3.61, "CCSD(T)": 3.58}, "agreement": "They agree on its sign, and span 0.16 eV (4% of ωB97M-V's).", "of_which_eV": {"zero-point": -0.15, "spin–orbit": 0.0}}, {"dissociative ionisation": "e⁻ + Mo(NH2)3 → Mo(NH2)2⁺ + NH2 + 2 e⁻", "eV": {"ωB97M-V": 10.44, "PBE0-D3(BJ)": 10.34, "r²SCAN-D4": 10.24, "B2GP-PLYP-D3(BJ)": 10.41, "CCSD(T)": 10.48}, "agreement": "They agree on its sign, and span 0.24 eV (2% of ωB97M-V's).", "of_which_eV": {"zero-point": -0.13, "spin–orbit": 0.0}, "dissociation_energy_of_Mo(NH2)3⁺_into_these_in_ωB97M-V_eV": 3.7}, {"dissociative ionisation": "e⁻ + Mo(NH2)3 → Mo(NH2)2 + NH2⁺ + 2 e⁻", "eV": {"ωB97M-V": 14.71, "PBE0-D3(BJ)": 14.62, "r²SCAN-D4": 14.54, "B2GP-PLYP-D3(BJ)": 14.69, "CCSD(T)": 14.71}, "agreement": "They agree on its sign, and span 0.17 eV (1% of ωB97M-V's).", "of_which_eV": {"zero-point": -0.21, "spin–orbit": 0.0}, "dissociation_energy_of_Mo(NH2)3⁺_into_these_in_ωB97M-V_eV": 7.97}, {"dissociative attachment": "e⁻ + Mo(NH2)3 → Mo(NH2)2⁻ + NH2", "eV": {"ωB97M-V": 3.06, "PBE0-D3(BJ)": 3.23, "r²SCAN-D4": 3.2, "B2GP-PLYP-D3(BJ)": 3.2, "CCSD(T)": 3.0}, "agreement": "They agree on its sign, and span 0.23 eV (8% of ωB97M-V's).", "of_which_eV": {"zero-point": -0.19, "spin–orbit": 0.0}, "dissociation_energy_of_Mo(NH2)3⁻_into_these_in_ωB97M-V_eV": 3.33}, {"dissociative attachment": "e⁻ + Mo(NH2)3 → Mo(NH2)2 + NH2⁻", "eV": {"ωB97M-V": 2.93, "PBE0-D3(BJ)": 2.98, "r²SCAN-D4": 2.92, "B2GP-PLYP-D3(BJ)": 2.97, "CCSD(T)": 2.86}, "agreement": "They agree on its sign, and span 0.12 eV (4% of ωB97M-V's).", "of_which_eV": {"zero-point": -0.16, "spin–orbit": 0.0}, "dissociation_energy_of_Mo(NH2)3⁻_into_these_in_ωB97M-V_eV": 3.21}, {"ion pair": "e⁻ + Mo(NH2)3 → Mo(NH2)2⁺ + NH2⁻ + e⁻", "eV": {"ωB97M-V": 9.77, "PBE0-D3(BJ)": 9.8, "r²SCAN-D4": 9.7, "B2GP-PLYP-D3(BJ)": 9.76, "CCSD(T)": 9.76}, "agreement": "They agree on its sign, and span 0.10 eV (1% of ωB97M-V's).", "of_which_eV": {"zero-point": -0.14, "spin–orbit": 0.0}}]}], "notes": ["In ωB97M-V the lowest dissociative ionisation here is e⁻ + Mo(NH2)3 → Mo(NH2)2⁺ + NH2 + 2 e⁻, at 10.44 eV. It's the lowest in the other methods too.", "In ωB97M-V the lowest dissociative attachment here is e⁻ + Mo(NH2)3 → Mo(NH2)2 + NH2⁻, at 2.93 eV. It's the lowest in the other methods too."]}, "structures": [{"species": "Mo(NH2)3", "spin": "quartet", "⟨S²⟩_in_ωB97M-V": 3.76, "spins_relaxed": ["doublet", "quartet"], "in_ωB97X-D3(BJ)": {"parts": [{"part": "Mo", "count": 1, "Hirshfeld_charge_e": 0.62, "Hirshfeld_spin": 2.77}, {"part": "NH2", "count": 3, "distances_Å": {"Mo–N": 1.959}, "Hirshfeld_charge_e": -0.21, "Hirshfeld_spin": 0.08}], "angles_degrees": {"N–Mo–N": [120]}, "zero_point_energy_eV": 2.026, "atoms_Å": "Mo 0.000 0.000 0.000; N -0.746 -1.400 -1.149; H -0.287 -2.271 -1.379; H -1.649 -1.363 -1.601; N -0.340 -0.032 1.929; H -1.120 0.416 2.390; H 0.237 -0.498 2.614; N 1.088 1.430 -0.779; H 2.092 1.401 -0.895; H 0.732 2.310 -1.126"}}, {"species": "Mo(NH2)3⁺", "spin": "triplet", "⟨S²⟩_in_ωB97M-V": 2.02, "spins_relaxed": ["singlet", "triplet", "quintet"], "electronic_energies_of_other_low_spins_over_this_one_eV": {"singlet": {"ωB97M-V": 0.3, "PBE0-D3(BJ)": 0.33, "r²SCAN-D4": 0.31, "B2GP-PLYP-D3(BJ)": 0.32, "note": "This is a mixture of spins (⟨S²⟩ is 0.88 in ωB97M-V), so the pure singlet's gap may differ much. It's probably about twice as large."}}, "starts_relaxed": {"by the learned potential": 60, "by DFT": 5}, "in_ωB97X-D3(BJ)": {"parts": [{"part": "Mo", "count": 1, "Hirshfeld_charge_e": 0.92, "Hirshfeld_spin": 1.87}, {"part": "NH2", "count": 2, "distances_Å": {"Mo–N": 1.885}, "Hirshfeld_charge_e": 0.04, "Hirshfeld_spin": 0.04}, {"part": "NH2", "count": 1, "distances_Å": {"Mo–N": 1.88}, "Hirshfeld_charge_e": 0.0, "Hirshfeld_spin": 0.06}], "angles_degrees": {"N–Mo–N": [112, 123]}, "zero_point_energy_eV": 2.084, "atoms_Å": "Mo 0.000 0.000 0.000; N -0.468 -1.583 -0.909; H 0.049 -2.000 -1.678; H -1.156 -2.239 -0.551; N -0.063 -0.223 1.866; H -0.786 0.197 2.444; H 0.591 -0.763 2.423; N 1.426 1.116 -0.521; H 1.755 1.889 0.050; H 2.088 0.922 -1.267"}}, {"species": "Mo(NH2)3⁻", "spin": "triplet", "⟨S²⟩_in_ωB97M-V": 2.15, "spins_relaxed": ["singlet", "triplet", "quintet"], "electronic_energies_of_other_low_spins_over_this_one_eV": {"singlet": {"ωB97M-V": 0.44, "PBE0-D3(BJ)": 0.5, "r²SCAN-D4": 0.47, "B2GP-PLYP-D3(BJ)": 0.24, "note": "This is a mixture of spins (⟨S²⟩ is 1.00 in ωB97M-V), so the pure singlet's gap may differ much. It's probably about twice as large."}}, "starts_relaxed": {"by the learned potential": 84, "by DFT": 7}, "in_ωB97X-D3(BJ)": {"parts": [{"part": "Mo", "count": 1, "Hirshfeld_charge_e": 0.04, "Hirshfeld_spin": 1.89}, {"part": "NH2", "count": 3, "distances_Å": {"Mo–N": 1.98}, "Hirshfeld_charge_e": -0.35, "Hirshfeld_spin": 0.04}], "angles_degrees": {"N–Mo–N": [120]}, "zero_point_energy_eV": 1.97, "atoms_Å": "Mo 0.000 0.000 0.000; N -1.026 -1.206 -1.189; H -0.703 -2.111 -1.503; H -1.941 -0.998 -1.565; N -0.248 -0.097 1.962; H -0.921 0.452 2.479; H 0.281 -0.697 2.580; N 1.272 1.306 -0.773; H 1.032 2.252 -1.034; H 2.247 1.116 -0.958"}}], "notes_on_the_results": {"doubts": ["In the reference determinant of CCSD(T), Mo(NH2)3⁻ is a mixture of spins (⟨S²⟩ is 2.49, against 2.00 for a pure triplet), which makes CCSD(T) and B2GP-PLYP-D3(BJ) less sure.", "In the reference determinant of B2GP-PLYP-D3(BJ), Mo(NH2)2⁻ is a mixture of spins (⟨S²⟩ is 4.19, against 3.75 for a pure quartet), which makes B2GP-PLYP-D3(BJ) less sure.", "In ωB97M-V, Mo(NH2)3⁻ at the neutral's structure is a mixture of spins (⟨S²⟩ is 2.17, against 2.00 for a pure triplet), and no energy is corrected for that."]}, "run_times": ["ωB97X-D3(BJ) relaxations of a neutral species, with its vibrations, and its single points in four functionals and with spin–orbit coupling, and its ions at that structure, its Hartree–Fock orbitals and its dipole in small fields, in PySCF, 3 runs (3 to 10 atoms): 36 to 1,489 s each on 4 vCPUs (AMD EPYC, Intel Xeon).", "CCSD(T) in a quadruple-zeta basis, in PySCF, 6 runs (10 atoms): 588 to 1,714 s each on 16 vCPUs (AMD EPYC, Intel Xeon).", "search over the ions' shapes, conformers and spins, with the learned potential OrbMol-v2, 3 runs (3 to 10 atoms): 16 to 112 s each on 4 vCPUs (AMD EPYC, Intel Xeon).", "ωB97X-D3(BJ) relaxations of a cation, with its vibrations, and its single points in four functionals and with spin–orbit coupling, in PySCF, 3 runs (3 to 10 atoms): 22 to 1,134 s each on 4 vCPUs (AMD EPYC).", "ωB97X-D3(BJ) relaxations of an anion, with its vibrations, and its single points in four functionals and with spin–orbit coupling, in PySCF, 3 runs (3 to 10 atoms): 26 to 1,176 s each on 4 vCPUs (AMD EPYC).", "search over shapes, conformers and spins, with the learned potential OrbMol-v2 (7 atoms): 43 s on 4 vCPUs (AMD EPYC).", "CCSD(T) in a quadruple-zeta basis, in PySCF, 6 runs (7 atoms): 153 to 548 s each on 8 vCPUs (AMD EPYC, Intel Xeon).", "CCSD(T) in a quadruple-zeta basis, in PySCF, 3 runs (3 atoms): 9 to 10 s each on 4 vCPUs (AMD EPYC)."]}